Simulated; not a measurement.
{"formula": "Ho3ReB7", "space_group": "Cmcm", "property": "relaxed structure and formation energy", "method": {"name": "r²SCAN", "program": "our DFT code", "known_error": "On compounds of trivalent lanthanides with 4f in the core in our tests, it missed measured volumes by 1.5% and five formation enthalpies by 0.1 eV per atom on average. Its competing phases and elements may have used one too. Put on one zero, their energies agreed within 0.13 meV per atom in nine of ten, but about one magnetic run in fifty ended in another state."}, "notes": ["A learned potential took the relaxation's first steps, and DFT finished it. No distortion of lower symmetry was looked for, except any that an order of spins or orbitals brings, so the crystal may be unstable against one.", "The hull is built from a list of measured and predicted phases of these elements, in the same method. Most of those were relaxed by a learned potential and then loosely by DFT, which in a few left the potential's cell as it was.", "The states at the Fermi level are averaged over about 0.1 eV.", "A label such as Ho1 counts that element's sites, in the structure's order.", "The formation energy is relative to hcp Ho (taken without spin, though weak 5d moments would lower it by about 20 meV per atom), hcp Re and α-rhombohedral B.", "Our list of phases has no other structure of this formula, so none was compared.", "Ho is calculated as trivalent, with its 4f electrons held in the core, so their moment and levels are left out. Its PAW file is pslibrary's, regenerated with an added f projector that was set by agreement with VASP.", "Holding 4f in the core leaves false steps in formation energy from one lanthanide to the next. The energy above the hull mostly cancels these steps. A frozen 4f shell overstates the lanthanides' contraction. In our r²SCAN tests against measured cells, insulators' volumes were typically 2% too large with Pr or Nd and 1 to 2% too small with Dy to Tm, against 0.5% too large with Y, La or Lu.", "The runs with spin–orbit coupling and without it were VASP's, in r²SCAN, since our DFT code can't add it with our PAW files that hold 4f electrons in the core."], "caution": "Some of these results are doubtful; see the notes after them.", "structure": {"cell": {"a": 3.515, "b": 15.692, "c": 9.309}, "sites": [["Ho", "4c", 0, 0.2421, 0.25], ["Ho", "8f", 0, 0.1051, 0.5597], ["Re", "4c", 0, 0.0531, 0.25], ["B", "4c", 0, 0.456, 0.25], ["B", "8f", 0, 0.2727, 0.5342], ["B", "8f", 0, 0.368, 0.6504], ["B", "8f", 0, 0.4797, 0.5955]], "relaxed_in": "r²SCAN", "before_relaxation": {"source": "a calculated one from the Materials Project", "space_group": "Cmcm", "cell": {"a": 3.514, "b": 15.707, "c": 9.317}, "sites": [["Ho", "4c", 0, 0.2422, 0.25], ["Ho", "8f", 0, 0.1052, 0.5596], ["Re", "4c", 0, 0.0532, 0.25], ["B", "4c", 0, 0.4559, 0.25], ["B", "8f", 0, 0.2726, 0.5343], ["B", "8f", 0, 0.3678, 0.6501], ["B", "8f", 0, 0.4797, 0.5952]]}}, "values": {"formation_energy_eV_per_atom": -0.714, "energy_above_hull_meV_per_atom": 0, "band_gap_eV": 0.0, "states_at_fermi_level_per_eV_per_atom": 0.3, "unenhanced_sommerfeld_coefficient_mJ_per_K2_per_mol_of_atoms": 0.72, "density_g_per_cm3": 9.79, "volume_Å3_per_atom": 11.67, "magnetic_order_without_4f_moments": "ferromagnetic", "kind_of_order_is_decided_in_this_method": false, "net_moment_without_4f_moments_μB_per_formula_unit": 0.24, "dimensions_of_bonding": 3, "is_polar": false, "nearest_neighbours_Å": {"B–B": 1.76, "Re–B": 2.33, "Ho–B": 2.63}, "neighbours": {"Ho1": "11 B (10 at 2.63 to 2.69 and 1 at 3.36 Å), 1 Re at 2.97 Å and 8 Ho (4 at 3.46, 2 at 3.52 and 2 at 3.60 Å)", "Ho2": "11 B at 2.64 to 2.74 Å, 2 Re at 3.00 and 3.05 Å and 7 Ho at 3.46 to 3.60 Å", "Re": "10 B (6 at 2.33 and 4 at 2.34 Å) and 5 Ho (1 at 2.97, 2 at 3.00 and 2 at 3.05 Å)", "B1": "2 B at 1.76 Å (110° apart), 2 Re at 2.33 Å and 5 Ho (4 at 2.67 and 1 at 3.36 Å)", "B2": "3 B (1 at 1.84 and 2 at 2.00 Å) and 6 Ho at 2.64 to 2.74 Å", "B3 and B4": "3 B at 1.76 to 1.89 Å, 2 Re at 2.33 to 2.34 Å and 4 Ho at 2.63 to 2.66 Å"}, "shortest_distances_of_other_pairs_Å": {"Re–Re": 3.52}, "lowest_mixture_of_other_formulas": [{"formula": "Ho2ReB6", "space_group": "Pbam", "share_of_atoms": 0.545, "formation_energy_eV_per_atom": -0.723, "structure_is_from": "the Materials Project"}, {"formula": "HoB2", "space_group": "P6/mmm", "share_of_atoms": 0.409, "formation_energy_eV_per_atom": -0.689, "structure_is_from": "the Materials Project"}, {"formula": "HoRe2", "space_group": "P6_3/mmc", "share_of_atoms": 0.045, "formation_energy_eV_per_atom": -0.292, "structure_is_from": "the Materials Project"}], "energy_above_that_mixture_meV_per_atom": -24}, "notes_on_the_results": {"notes": ["The relaxed crystal is itself among the listed phases, one from the Materials Project, and the Materials Project or the COD lists a sample in its space group.", "The magnetic order is undecided, since the lowest states are too close to rank with confidence. DFT often gives a metal weak moments, outside its 4f shells, that the real one lacks, so this one's may not be real.", "Its bands and formation energy have no values with spin–orbit coupling, since the run with it ended with other moments than the run without, which may or may not be the coupling's doing. Those runs have no gap, with the coupling or without it."]}, "run_times": {"relaxation_and_ground_state": ["The learned potential PET-OMat, first guess at the structure, which DFT may not use (22 atoms): 12 s on 4 vCPUs (AMD EPYC).", "Our DFT code, r²SCAN single point, 2 runs (22 atoms): 14 s (144 k-points, light settings) and 44 s (40 k-points, spin-polarised) on 4 vCPUs (AMD EPYC).", "Our DFT code, r²SCAN single point, 7 runs: from 11 s (22 atoms, 144 k-points, spin-polarised, light settings) to 78 s (44 atoms, 72 k-points, spin-polarised, light settings) on 16 vCPUs (AMD EPYC), summing to 4.5 min.", "Our DFT code, r²SCAN relaxation, 3 runs (22 atoms, spin-polarised): from 33 s (192 k-points, 7 steps) to 97 s (432 k-points, 8 steps) on 16 vCPUs (AMD EPYC), summing to 3.2 min.", "Our DFT code, r²SCAN single point, 2 runs (spin-polarised, light settings): 54 s (22 atoms, 144 k-points) and 75 s (44 atoms, 72 k-points) on 16 vCPUs (AMD EPYC).", "Our DFT code, r²SCAN single point with band energies (22 atoms, 432 k-points, bands at 181 k-points, spin-polarised): 72 s on 16 vCPUs (AMD EPYC)."]}}